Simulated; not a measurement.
{"formula": "Ba12InC18H4", "space_group": "C2/m", "property": "a calculation that gave no result", "of": {"calculation": "the analysis of the Fermi level", "settings": {"has_empty_d": true}}, "method": {"name": "the analysis of the Fermi level, for the crystal as relaxed in r²SCAN+rVV10", "program": "dft"}, "notes": ["The remaining notes are on the crystal's structure and ground state.", "r²SCAN+rVV10 can give a metal moments that are too large, or that the real one lacks, and can choose the wrong order."], "caution": "The crystal's structure or ground state is in some doubt; see the notes after the results.", "structure": {"cell": {"a": 16.161, "b": 11.381, "c": 16.157, "beta": 90.45}, "sites": [["Ba", "4i", 0.0028, 0, 0.3071], ["Ba", "4i", 0.1893, 0, 0.5009], ["Ba", "4i", 0.3033, 0, 0.0001], ["Ba", "4i", 0.4959, 0, 0.8067], ["Ba", "8j", 0.095, 0.311, 0.5955], ["Ba", "8j", 0.0969, 0.1955, 0.0965], ["Ba", "8j", 0.1501, 0.1954, 0.847], ["Ba", "8j", 0.1558, 0.3047, 0.3468], ["In", "4i", 0.2515, 0, 0.25], ["C", "4g", 0, 0.3646, 0], ["C", "4h", 0, 0.1437, 0.5], ["C", "4i", 0.0153, 0, 0.8665], ["C", "4i", 0.0682, 0, 0.9289], ["C", "4i", 0.1297, 0, 0.9827], ["C", "4i", 0.1759, 0, 0.6795], ["C", "4i", 0.3171, 0, 0.8206], ["C", "4i", 0.3617, 0, 0.5207], ["C", "4i", 0.4247, 0, 0.5728], ["C", "4i", 0.4782, 0, 0.6346], ["C", "8j", 0.0566, 0.1538, 0.4421], ["C", "8j", 0.0579, 0.3566, 0.9435], ["C", "8j", 0.1709, 0.1153, 0.6745], ["C", "8j", 0.1783, 0.3848, 0.1749], ["H", "4e", 0.25, 0.25, 0], ["H", "4f", 0.25, 0.25, 0.5], ["H", "8j", 0.0031, 0.2502, 0.2487]], "relaxed_in": "r²SCAN+rVV10", "starting_structure": "a measured one from the Crystallography Open Database"}, "ground_state": {"method": "r²SCAN+rVV10", "program": "dft", "energy_above_hull_meV_per_atom": 183, "magnetic_order": "antiferromagnetic"}, "notes_on_the_results": {"notes": ["The DFT code has no result, since this run didn't finish.", "The remaining notes are on the crystal's structure and ground state.", "Its volume ends 7% larger than in the measured structure from which it began, which is beyond the usual error.", "The crystal's relaxation began in space group Im-3 with 35 atoms in the primitive cell, and didn't keep that symmetry.", "Against the structure on which the magnetic orders were first compared, the lowest one's relaxation shifts atoms by up to 0.14 Å."]}, "run_times": {"this_calculation": ["r²SCAN+rVV10 single point with density of states, with its SCF unconverged, 2 runs (140 atoms, 48 k-points, 147-point k-mesh for the density of states, spin-polarised): 3.6 to 5.9 h each on 32 vCPUs (AMD EPYC).", "r²SCAN+rVV10 single point with density of states, out of memory (140 atoms, 48 k-points, 147-point k-mesh for the density of states, spin-polarised): 8 s on 32 vCPUs (AMD EPYC).", "Together these used 304 vCPU-hours."]}}